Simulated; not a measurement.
{"formula": "BaCo2AsP", "space_group": "I4mm", "property": "magnetocrystalline anisotropy and orbital moments", "method": {"name": "r²SCAN with spin–orbit coupling, in the projected form, by second variation, summed by tetrahedra, without the spins' canting", "program": "dft", "known_error": "On 20 ferromagnetic metals in our tests, given their measured structures and orders, it had the measured easy direction for 16 and the anisotropy constant within a factor of two for 10, but another order can reverse its sign. r²SCAN has no unique form for spins that can tilt. On 60 random magnets with small cells, in the DFT code but with smearing, older PAW data and coarser k-meshes, the spin–orbit part in its multicollinear form, which we trust less, differed from the projected form's by a median of 21%, and had the other sign for 6."}, "notes": ["The anisotropy is for 0 K, and includes the dipolar energy. We haven't tested the orbital moments against measurements.", "The remaining notes are on the crystal's structure and ground state.", "r²SCAN puts the magnetic metals Cr, Fe and Co too low in energy beside many of their compounds, so one that has been made can seem unstable, most of all where that element is among its competing phases.", "r²SCAN can give a metal moments that are too large, or that the real one lacks, and can choose the wrong order."], "caution": "The crystal's structure or ground state is in some doubt; see the notes after the results.", "values": {"anisotropy_constant_MJ_per_m3": -0.25, "anisotropy_energy_meV_per_magnetic_atom": -0.073, "easy_plane_at_right_angles_to": "c", "direction_is_clear_of_the_k_point_error": true, "spin_magnetisation_T": 0.14, "orbital_moments_μB": {"spins along c": {"Co": 0.01}, "spins along a": {"Co": 0.014}}}, "structure": {"cell": {"a": 3.879, "c": 12.451}, "sites": [["Ba", "2a", 0, 0, 0], ["Co", "4b", 0, 0.5, 0.24], ["As", "2a", 0, 0, 0.3409], ["P", "2a", 0, 0, 0.6581]], "relaxed_in": "r²SCAN", "starting_structure": "a calculated one from the Open Quantum Materials Database"}, "ground_state": {"method": "r²SCAN", "program": "dft", "energy_above_hull_meV_per_atom": 49, "magnetic_order": "ferromagnetic", "kind_of_order_is_decided_in_this_method": false}, "notes_on_the_results": {"notes": ["Spin–orbit coupling is added to the collinear state by second variation. In r²SCAN the spin moments within atomic spheres are Co 0.59 μB.", "The spins lie in the plane at right angles to c. Along c they cost 0.073 meV per magnetic atom more, so K = −0.250 MJ/m³, to within about 0.009 from the k-points and how they are summed.", "In meV per magnetic atom, the energy along a less that along c is made of −0.065 from spin–orbit coupling in second variation with smearing, −0.005 from removing the smearing and −0.003 from the dipolar fields between the atoms (without a sample's shape). Half the change in each element's spin–orbit energy is Ba −0.010, Co −0.065, As +0.012, P +0.000. That splits what two elements cause together equally between them, and would add up to the first part if second order were exact.", "Orbital moments are means over a site's atoms, projected on orthogonalised (Löwdin) atomic orbitals, in second variation, and positive where parallel to the atom's spin.", "The anisotropy field 2|K|/M would be 4.6 T, but no field, magnetic hardness or energy product is given as a value where μ₀M is under 0.2 T.", "The dipolar part is summed over the spin density of the run without spin–orbit coupling. It leaves out each atom's field on itself, taking an atom to be all the points that lie nearest to it.", "In its projected form, r²SCAN sees the spin density only along the direction that is being tested, so a tilt of the spins away from that direction has no exchange field. Symmetry lets the spins cant when they lie along some of these directions. The projected form leaves out the energy of that canting, which can exceed the whole anisotropy, and reverse its sign.", "The finest k-mesh has 4,096 points. The directions' energies are summed on it by tetrahedra, which have no smearing but converge more slowly with the k-mesh. The density, the spin and orbital moments and the elements' shares have a Gaussian smearing of 0.1 eV. The PAW data and the cutoff, of 561 eV, are the defaults of the DFT code.", "The remaining notes are on the crystal's structure and ground state.", "The magnetic order is undecided, since the lowest states are too close to rank with confidence."]}, "run_times": {"this_property": ["r²SCAN single point (5 atoms, 512 k-points, spin-polarised): 27 s on 4 vCPUs (Intel Xeon).", "NumPy and SciPy, dipolar sum over the spin density: 3 s on 4 vCPUs (Intel Xeon).", "r²SCAN single point with force-theorem magnetic anisotropy, continued from the converged state, 2 runs (5 atoms, 512 k-points, spin-polarised): 64 s and 3.2 min (4,096-point k-mesh for the non-self-consistent bands) on 4 vCPUs (Intel Xeon).", "Together these used 19 vCPU-minutes."]}}